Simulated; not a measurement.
{"formula": "Cu3Mn3Te2O16", "space_group": "Cm", "property": "magnetic ground state among collinear orders", "method": {"name": "r²SCAN+U (U = 1.7 eV on Mn)", "program": "dft", "known_error": "On oxides and halides with a U in our tests, it told rightly whether a magnet has a net moment or is an antiferromagnet in 158 of 184, missed measured ordered moments by 0.3 μB on average, and gave an order to 10 of 11 that really have none. Its competing phases and elements may have used any of our builds. Put on one zero, their energies agreed within 0.13 meV per atom in nine of ten, but about one magnetic run in fifty ended in another state."}, "notes": ["The moments are spins alone, and a site's is that within a sphere whose radius is about 0.4 of its atom's shortest bond.", "A label such as Cu1 counts that element's sites, in the structure's order.", "The values with spin–orbit coupling rest on a further run, with no atom moved and the spins started along c. All the others leave it out.", "The polarisation is averaged over about 0.1 eV.", "r²SCAN binds monovalent Cu in oxides too weakly against divalent Cu and the metal, by about 0.1 eV for each Cu atom in our test against measurement. So it makes Cu₂O unstable against CuO and Cu, though the real one is stable."], "caution": "Some of these results are doubtful; see the notes after them.", "values": {"magnetic_order": "ferrimagnetic", "kind_of_order_is_decided_in_this_method": false, "net_moment_μB_per_formula_unit": 2.0, "magnetisation_T": 0.087, "site_moments_μB": {"Cu1": -0.91, "Cu2": 0.25, "Mn1": -2.6, "Mn2": 2.64, "O1": 0.04, "O3": -0.11, "O5": 0.07, "O6": 0.07, "O7": -0.08, "O8": -0.16, "O9": -0.07, "O10": -0.03, "O11": -0.19}, "spin_polarisation_at_fermi_level_percent": 100, "whole_band_gap_of_the_insulating_spin_eV": 0.88, "with_spin_orbit": {"sizes_of_spin_moments_μB": {"Cu": {"from": 0.25, "to": 0.91}, "Mn": 2.63, "O": {"from": 0.01, "to": 0.19}}, "net_spin_moment_μB_per_formula_unit": 2.0}, "without_it_on_the_same_k_points": {"sizes_of_spin_moments_μB": {"Cu": {"from": 0.25, "to": 0.91}, "Mn": 2.63, "O": {"from": 0.01, "to": 0.19}}, "net_spin_moment_μB_per_formula_unit": 2.0}, "list_of_orders": [{"order": "the ground state's order (spins opposed in none of the Mn2–Mn2 pairs at 2.82 Å, all of the Cu1–Mn2 pairs at 2.89 Å, all at 2.97 Å, all of the Mn1–Mn2 pairs at 4.86 Å and all at 4.89 Å)", "energy_meV_per_magnetic_atom": -33}, {"order": "spins opposed in none of the Mn2–Mn2 pairs at 2.82 Å, all of the Cu1–Mn2 pairs at 2.89 Å, all at 2.97 Å, none of the Mn1–Mn2 pairs at 4.86 Å and none at 4.89 Å", "energy_meV_per_magnetic_atom": -32}, {"order": "spins opposed in none of the Mn2–Mn2 pairs at 2.82 Å, all of the Cu1–Mn2 pairs at 2.89 Å, all at 2.97 Å, none of the Mn1–Mn2 pairs at 4.86 Å and all at 4.89 Å", "energy_meV_per_magnetic_atom": -32}, {"order": "spins opposed in all of the Mn2–Mn2 pairs at 2.82 Å, half of the Cu1–Mn2 pairs at 2.89 Å, half at 2.97 Å, half of the Mn1–Mn2 pairs at 4.86 Å and half at 4.89 Å", "energy_meV_per_magnetic_atom": -7.9}, {"order": "parallel spins", "energy_meV_per_magnetic_atom": 0}]}, "structure": {"cell": {"a": 10.278, "b": 5.672, "c": 9.166, "beta": 93.89}, "sites": [["Cu", "2a", 0, 0, 0], ["Cu", "4b", 0.0877, 0.253, 0.4977], ["Mn", "2a", 0.3372, 0, 0.5029], ["Mn", "4b", 0.254, 0.2512, 0.9979], ["Te", "2a", 0.4951, 0, 0.773], ["Te", "2a", 0.8468, 0, 0.2771], ["O", "2a", 0.0157, 0, 0.3739], ["O", "2a", 0.1753, 0, 0.5858], ["O", "2a", 0.1784, 0, 0.0925], ["O", "2a", 0.3363, 0, 0.8942], ["O", "2a", 0.4951, 0, 0.4093], ["O", "2a", 0.6377, 0, 0.6403], ["O", "2a", 0.695, 0, 0.122], ["O", "2a", 0.8251, 0, 0.8972], ["O", "4b", 0.0821, 0.254, 0.8867], ["O", "4b", 0.2694, 0.2558, 0.3784], ["O", "4b", 0.4056, 0.2723, 0.128], ["O", "4b", 0.4047, 0.2201, 0.6426]], "relaxed_in": "r²SCAN+U (U = 1.7 eV on Mn)", "starting_structure": "a calculated one from the Materials Project"}, "ground_state": {"method": "r²SCAN+U", "program": "dft", "energy_above_hull_meV_per_atom": 83}, "notes_on_the_results": {"notes": ["By their coarse meshes of k-points, the list's energies can be several meV off.", "The magnetic order is undecided, since the lowest states are too close to rank with confidence. One of them has opposed spins and no net moment, and the values are for another. Spins are parallel out to 2.85 Å, and opposed in all of the Cu1–Mn2 pairs at 2.89 Å and in all at 2.98 Å. That leaves out the Cu atoms with smaller moments.", "This is the lowest state found from 50 collinear starts. The list's distances and energies, per magnetic atom, are from rougher runs with fewer k-points, on the structure relaxed from parallel spins. With the two compared states relaxed and with the full k-points, this state lies 37 meV per magnetic atom below parallel spins. The list leaves out further states, from −29 up. The atoms that count as magnetic here are 1/3 of the Cu and all of the Mn.", "The electrons with a U may settle in several states, and this is the lowest that a search found in this cell.", "It is a half-metal, with its gap in the minority spin.", "The crystal comes out as a metal with its U, which suits insulators: a U favours moments, and an order of charges or orbitals that would open a gap can be missed."]}}